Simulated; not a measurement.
{"formula": "CaGaSbO5", "space_group": "C2/c", "property": "electronic permittivity and Born charges", "method": {"name": "HSE06 perturbation theory, with the ions held, on the structure from r²SCAN", "program": "dft", "known_error": "In our tests of HSE06 on 19 crystals without moments, the electronic permittivity was typically 2% from the measured one, and at worst 35% too low."}, "notes": ["Those differ slightly, which adds to the error of any difference between the runs, and can by itself fail a check.", "The indices and the reflectance, at normal incidence, hold well below the gap and above the vibrations, and the polarisability is by Clausius and Mossotti's relation. A single permittivity is a mean over directions, and the single index and the reflectance follow from the mean electronic permittivity. The principal indices are listed lowest first, and the birefringence is their spread.", "Tensors have x along a and y in the plane of a and b, and a Born tensor is that of the atom at its site's listed position, with a row for each direction of the field. An element's sites are numbered in the structure's order.", "The structure's stability wasn't tested in HSE06.", "The values leave out spin–orbit coupling.", "The remaining notes are on the crystal's structure and ground state.", "The gap in r²SCAN is typically 20 to 30% too narrow, by our tests."], "caution": "Some of these results are doubtful; see the notes after them.", "structure": {"cell": {"a": 6.73, "b": 9.093, "c": 7.323, "beta": 114.33}, "sites": [["Ca", "4e", 0, 0.333, 0.25], ["Ga", "4e", 0, 0.6858, 0.25], ["Sb", "4a", 0, 0, 0], ["O", "4e", 0, 0.0781, 0.25], ["O", "8f", 0.1069, 0.2011, 0.6037], ["O", "8f", 0.1917, 0.4472, 0.9219]], "relaxed_in": "r²SCAN", "starting_structure": "a calculated one from the Alexandria database"}, "values": {"electronic_permittivity": 3.34, "refractive_index": 1.83, "principal_refractive_indices": [1.806, 1.831, 1.846], "birefringence": 0.04, "reflectance_below_the_gap": 0.086, "electronic_polarisability_Å3_per_formula_unit": 10.7, "electronic_permittivity_tensor": [[3.28, 0, 0.04], [0, 3.41, 0], [0.04, 0, 3.33]], "born_charges_e": [{"site": "Ca", "mean": 2.47, "tensor": [[2.48, 0, 0.23], [0, 2.68, 0], [0.21, 0, 2.24]]}, {"site": "Ga", "mean": 2.86, "tensor": [[2.68, 0, 0.4], [0, 3.16, 0], [-0.17, 0, 2.74]]}, {"site": "Sb", "mean": 4.79, "tensor": [[4.68, 0.08, -0.39], [0.27, 4.58, -0.07], [0.18, 0.2, 5.12]]}, {"site": "O1", "mean": -2.09, "tensor": [[-1.62, 0, 0.71], [0, -1.85, 0], [0.66, 0, -2.8]]}, {"site": "O2", "mean": -2.0, "tensor": [[-1.79, 0.18, 0.1], [0.14, -2.34, -0.44], [0.09, -0.45, -1.87]]}, {"site": "O3", "mean": -2.01, "tensor": [[-2.32, -0.42, -0.58], [-0.42, -1.94, -0.21], [-0.53, -0.25, -1.77]]}]}, "ground_state": {"method": "r²SCAN", "program": "dft", "energy_above_hull_meV_per_atom": 0, "magnetic_order": "none"}, "notes_on_the_results": {"notes": ["The field's k-mesh was a little too coarse. So HSE06's response is corrected by two thirds of the change that r²SCAN shows from that mesh to a converged one, since HSE06's electronic permittivity changed by about that share in our tests. Uncorrected, the mean electronic permittivity is 3.32."]}, "run_times": {"this_property": ["HSE06 single point (16 atoms, 16 k-points): 10 s on 16 vCPUs (AMD EPYC).", "HSE06 DFPT permittivity and Born charges with their ground state (16 atoms, 16 k-points): 8.1 min on 16 vCPUs (AMD EPYC).", "r²SCAN DFPT permittivity and Born charges with their ground state (16 atoms, 16 k-points): 39 s on 16 vCPUs (AMD EPYC).", "r²SCAN DFPT permittivity and Born charges with their ground state (16 atoms, 48 k-points, further k-points of its own for the field's response): 63 s on 4 vCPUs (Intel Xeon Platinum 8488C).", "Together these used 2.5 vCPU-hours."]}}